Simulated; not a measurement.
{"material": "Pnma GeSe(100) on P2₁2₁2₁ BaSiO₃(001)", "family": "junctions of semiconductors and insulators", "design": {"substrate": "BaSiO3", "film": "GeSe", "fit": 1}, "method": "One abrupt interface between two stoichiometric slabs in vacuum, at 0 K, with the film strained to the substrate. Indices are on the axes of each space group's standard setting. Each crystal was relaxed beforehand in r²SCAN+rVV10 in VASP. The learned potential PET-MAD ranked its faces and endings, and with D3 chose the arrangement, and but for magnetic metals and some other magnets set the film's thinning and inner displacements and each slab's far face, which DFT holds as they are. r²SCAN+rVV10 in our DFT code (PAW, 480 eV, dipole correction) relaxed up to 6 Å on each side of the interface, and the same atoms of each slab alone, for up to three pairs of endings. The values are those of the pair with the highest work of separation less the cost of its two cuts, which is the potential's less what the bare slabs gain in DFT. Band edges are those of the unstrained bulk crystals in HSE06, plus any spin–orbit shift from r²SCAN in VASP, lined up by the atoms' potentials in each slab's middle, and followed to the interface along any field there.", "check_against_measurements": {"summary": "The valence offsets were compared with published measurements on 103 pairs, whatever face was measured, and the conduction offsets on 40, many of them derived from measured gaps. They were 0.91 and 0.93 eV off (root mean square). Half of the valence offsets were within 0.38 eV, but 19 missed by over 1 eV, and the worst by 3.9 eV. Sorted afterwards, those with a face that is said to be made neutral by a partly filled plane, or with a warning of a field, did no better than predicting no change, and those with a gap of over 6 eV were about 1.2 eV off. The work and the dipole are unchecked. About a fifth of the library was added after this comparison: most of its magnets, ordered alloys and semimetals, every crystal of over 24 atoms, and those with Pr, Nd or a noble gas.", "properties": {"valence offset": {"bar": "missed, with a mean error in a change of 0.92 eV, against a bar of 0.35 and 1.76 for predicting no change", "least_change_taken_as_resolved": "0.95 eV"}, "conduction offset": {"bar": "missed, with a mean error in a change of 0.70 eV, against a bar of 0.35 and 1.42 for predicting no change", "least_change_taken_as_resolved": "0.95 eV"}}}, "warnings": ["Nothing tests how far the two crystals would react in time, or whether this interface could be grown. Other faces, endings or oxygen contents can give very different values."], "caution": "Some of these results are doubtful; see the notes after them.", "substrate": {"formula": "BaSiO3", "space_group": "P2_12_12_1", "lattice_lengths_A": [4.569, 5.577, 12.419], "face": "(001)", "cells_in_the_ending": 1, "outer_planes_before_relaxing": "O, Ba at 0.3 Å, SiO at 1.0 Å, O at 1.5 Å", "on_the_relaxed_bare_face": "each element's outermost atom lies at a depth of 0.0 Å for O, 0.3 Å for Ba and 1.1 Å for Si", "hse06_gap_eV": 6.46, "r2scan_rvv10_gap_without_spin_orbit_coupling_eV": 5.34, "spin_orbit_coupling_included": true, "bare_ionisation_energy_eV": 6.37, "bare_electron_affinity_eV": -0.09}, "film": {"formula": "GeSe", "space_group": "Pnma", "lattice_lengths_A": [10.904, 3.785, 4.571], "face": "(100)", "cells_in_the_ending": 1, "outer_planes_before_relaxing": "GeSe, GeSe at 2.6 Å", "on_the_relaxed_bare_face": "each element's outermost atom lies at a depth of 0.0 Å for Ge and 0.2 Å for Se", "note": "The lattice lengths are the unstrained crystal's, and the bare levels the strained film's.", "hse06_gap_eV": 1.33, "r2scan_rvv10_gap_without_spin_orbit_coupling_eV": 1.04, "spin_orbit_coupling_included": true, "bare_ionisation_energy_eV": 4.95, "bare_electron_affinity_eV": 3.62}, "fit": "3 cells of GeSe(100) on 2 of BaSiO₃(001), with [001] along [100], in 51.0 Å² and 120 atoms; the film is strained by +0.0% and −1.8% in the plane and +0.5% along its normal", "values": {"valence_offset_eV": 2.96, "conduction_offset_eV": -2.16, "work_of_separation_J_per_m2": 0.58, "shortest_distance_across_A": 2.0, "interface_dipole_eV": 1.55, "alignment": "straddling (type I), with the lower conduction edge in GeSe and the higher valence edge in GeSe"}, "standard_errors": {}, "definitions": {"valence_offset_eV": "The film's valence edge less the substrate's.", "conduction_offset_eV": "The film's conduction edge less the substrate's.", "work_of_separation_J_per_m2": "The energy to part the interface into two relaxed slabs, with the film still strained.", "shortest_distance_across_A": "The shortest distance between an atom of the substrate and one of the film.", "interface_dipole_eV": "How far joining raises the film's levels against the substrate's, from where a common vacuum level puts them."}, "search": ["the learned potential PET-MAD, with D3's dispersion, relaxed 32 placings, and has a work of separation of 0.58 J/m² for this one", "BaSiO₃ ends, before relaxing and in one cell of its face, in O, Ba at 0.3 Å, SiO at 1.0 Å, O at 1.5 Å", "GeSe ends, before relaxing and in one cell of its face, in GeSe, GeSe at 2.6 Å"], "other_endings": [], "bonding": "shortest distance across 2.00 Å (Ge–O, the film's atom first); contacts within 1.17 times their covalent radii and 0.7 Å of both atoms' shortest: Ge–O 2.0 per nm² at 2.00 Å, Se–Ba 5.9 per nm² at 3.30–3.67 Å, Ge–Ba 3.9 per nm² at 3.43–3.80 Å", "structure": {"cell_A": [[4.569, 0.0, 0.0], [0.0, 11.153, 0.0], [0.0, 0.0, 57.6]], "symbols": "O Ba O Si O O Si O Ba O O Ba O Si O O Si O Ba O O Ba O Si O O Si O Ba O O Ba O Si O O Si O Ba O O Ba O Si O O Si O Ba O O Ba O Si O O Si O Ba O Ge Se Se Ge Ge Se Se Ge Ge Se Se Ge Ge Se Se Ge Ge Se Se Ge Ge Se Se Ge Ge Se Se Ge Ge Se Se Ge Ge Se Se Ge Ge Se Se Ge Ge Se Se Ge Ge Se Se Ge Ge Se Se Ge Ge Se Se Ge Ge Se Se Ge", "substrate_atoms": 60, "positions_from_the_learned_potential_A": [[3.47, 2.27, 6.86], [1.26, 3.79, 7.15], [3.47, 5.15, 7.65], [3.77, 1.13, 7.92], [0.84, 1.17, 8.3], [3.13, 1.52, 9.43], [1.5, 1.66, 9.75], [1.21, 3.23, 9.94], [3.54, 4.53, 10.6], [1.16, 0.66, 10.95], [3.41, 3.43, 12.99], [1.05, 1.76, 13.31], [3.4, 0.45, 13.9], [3.1, 4.47, 14.16], [1.48, 4.36, 14.53], [3.76, 4.01, 15.62], [0.81, 3.89, 15.99], [1.11, 2.34, 16.25], [3.34, 1.03, 16.84], [1.13, 4.94, 17.16], [3.48, 2.12, 19.18], [1.26, 3.77, 19.48], [3.47, 5.04, 20.21], [3.81, 1.09, 20.35], [0.88, 1.21, 20.67], [3.16, 1.59, 21.81], [1.52, 1.62, 22.16], [1.2, 3.18, 22.4], [3.55, 4.33, 22.98], [1.23, 0.52, 23.25], [3.47, 7.85, 6.86], [1.26, 9.37, 7.15], [3.47, 10.73, 7.65], [3.77, 6.7, 7.92], [0.84, 6.75, 8.3], [3.13, 7.09, 9.43], [1.5, 7.23, 9.75], [1.21, 8.8, 9.94], [3.54, 10.11, 10.6], [1.16, 6.24, 10.95], [3.41, 9.01, 12.99], [1.05, 7.33, 13.31], [3.4, 6.02, 13.9], [3.1, 10.05, 14.16], [1.48, 9.93, 14.53], [3.76, 9.58, 15.62], [0.81, 9.47, 15.99], [1.11, 7.92, 16.25], [3.34, 6.61, 16.84], [1.13, 10.51, 17.16], [3.45, 7.63, 19.3], [1.26, 9.38, 19.54], [3.5, 10.69, 20.14], [3.77, 6.59, 20.47], [0.82, 6.68, 20.84], [3.1, 7.0, 21.94], [1.49, 7.25, 22.25], [1.23, 8.8, 22.4], [3.59, 10.17, 23.12], [1.08, 6.25, 23.48], [4.18, 0.81, 50.74], [2.46, 10.11, 50.53], [0.16, 0.81, 48.26], [1.88, 10.11, 48.04], [2.96, 0.81, 45.21], [0.1, 10.1, 44.94], [2.39, 0.81, 42.7], [0.67, 10.11, 42.43], [4.18, 0.8, 39.72], [2.47, 10.1, 39.46], [0.18, 0.81, 37.22], [1.89, 10.1, 36.95], [2.96, 0.81, 34.24], [0.1, 10.1, 33.98], [2.39, 0.81, 31.73], [0.67, 10.11, 31.47], [4.02, 0.83, 28.66], [2.31, 10.09, 28.45], [0.03, 0.83, 26.16], [1.73, 10.12, 26.02], [4.18, 4.53, 50.74], [2.46, 2.67, 50.53], [0.16, 4.53, 48.26], [1.88, 2.67, 48.04], [2.96, 4.53, 45.21], [0.1, 2.67, 44.94], [2.39, 4.53, 42.7], [0.67, 2.67, 42.43], [4.18, 4.52, 39.72], [2.47, 2.67, 39.46], [0.18, 4.53, 37.22], [1.89, 2.66, 36.95], [2.96, 4.53, 34.24], [0.1, 2.67, 33.98], [2.39, 4.53, 31.73], [0.67, 2.67, 31.47], [4.0, 4.62, 28.67], [2.31, 2.7, 28.39], [0.08, 4.55, 26.1], [1.77, 2.67, 25.93], [4.18, 8.25, 50.74], [2.46, 6.39, 50.53], [0.16, 8.25, 48.26], [1.88, 6.39, 48.04], [2.96, 8.25, 45.21], [0.1, 6.38, 44.94], [2.39, 8.24, 42.7], [0.67, 6.39, 42.43], [4.18, 8.24, 39.72], [2.47, 6.39, 39.46], [0.18, 8.24, 37.22], [1.89, 6.38, 36.95], [2.96, 8.25, 34.24], [0.1, 6.38, 33.98], [2.39, 8.24, 31.73], [0.67, 6.39, 31.47], [4.02, 8.17, 28.6], [2.33, 6.4, 28.43], [0.0, 8.28, 25.99], [1.65, 6.43, 25.36]], "relaxed_positions_A": [[3.47, 2.27, 6.86], [1.26, 3.79, 7.15], [3.47, 5.15, 7.65], [3.77, 1.13, 7.92], [0.84, 1.17, 8.3], [3.13, 1.52, 9.43], [1.5, 1.66, 9.75], [1.21, 3.23, 9.94], [3.54, 4.53, 10.6], [1.16, 0.66, 10.95], [3.41, 3.43, 12.99], [1.05, 1.76, 13.31], [3.4, 0.45, 13.9], [3.1, 4.47, 14.16], [1.48, 4.36, 14.53], [3.76, 4.01, 15.62], [0.81, 3.89, 15.99], [1.11, 2.34, 16.25], [3.34, 1.03, 16.84], [1.13, 4.94, 17.16], [3.49, 2.12, 19.16], [1.27, 3.77, 19.49], [3.49, 5.04, 20.17], [3.82, 1.09, 20.34], [0.89, 1.21, 20.64], [3.18, 1.6, 21.79], [1.53, 1.63, 22.13], [1.21, 3.2, 22.36], [3.55, 4.34, 22.98], [1.24, 0.53, 23.22], [3.47, 7.85, 6.86], [1.26, 9.37, 7.15], [3.47, 10.73, 7.65], [3.77, 6.7, 7.92], [0.84, 6.75, 8.3], [3.13, 7.09, 9.43], [1.5, 7.23, 9.75], [1.21, 8.8, 9.94], [3.54, 10.11, 10.6], [1.16, 6.24, 10.95], [3.41, 9.01, 12.99], [1.05, 7.33, 13.31], [3.4, 6.02, 13.9], [3.1, 10.05, 14.16], [1.48, 9.93, 14.53], [3.76, 9.58, 15.62], [0.81, 9.47, 15.99], [1.11, 7.92, 16.25], [3.34, 6.61, 16.84], [1.13, 10.51, 17.16], [3.46, 7.64, 19.29], [1.26, 9.38, 19.56], [3.5, 10.69, 20.12], [3.78, 6.59, 20.45], [0.83, 6.68, 20.83], [3.11, 6.99, 21.93], [1.5, 7.24, 22.24], [1.24, 8.8, 22.39], [3.6, 10.18, 23.13], [1.09, 6.24, 23.47], [4.12, 0.83, 50.65], [2.39, 10.13, 50.44], [0.09, 0.83, 48.17], [1.82, 10.13, 47.95], [2.89, 0.84, 45.12], [0.03, 10.12, 44.85], [2.32, 0.83, 42.61], [0.61, 10.13, 42.34], [4.11, 0.82, 39.64], [2.4, 10.12, 39.37], [0.12, 0.83, 37.13], [1.83, 10.12, 36.86], [2.89, 0.84, 34.16], [0.03, 10.12, 33.89], [2.32, 0.83, 31.65], [0.61, 10.13, 31.38], [4.02, 0.84, 28.66], [2.31, 10.1, 28.43], [0.04, 0.84, 26.16], [1.74, 10.13, 26.01], [4.12, 4.55, 50.65], [2.39, 2.69, 50.44], [0.09, 4.55, 48.17], [1.82, 2.69, 47.95], [2.89, 4.55, 45.12], [0.03, 2.69, 44.85], [2.32, 4.55, 42.61], [0.61, 2.7, 42.34], [4.11, 4.54, 39.64], [2.4, 2.69, 39.37], [0.12, 4.55, 37.13], [1.83, 2.68, 36.86], [2.89, 4.55, 34.16], [0.03, 2.69, 33.89], [2.32, 4.55, 31.65], [0.61, 2.7, 31.38], [3.99, 4.64, 28.67], [2.31, 2.71, 28.37], [0.07, 4.54, 26.09], [1.77, 2.68, 25.91], [4.12, 8.27, 50.65], [2.39, 6.41, 50.44], [0.09, 8.27, 48.17], [1.82, 6.41, 47.95], [2.89, 8.27, 45.12], [0.03, 6.41, 44.85], [2.32, 8.27, 42.61], [0.61, 6.41, 42.34], [4.11, 8.26, 39.64], [2.4, 6.41, 39.37], [0.12, 8.27, 37.13], [1.83, 6.4, 36.86], [2.89, 8.27, 34.16], [0.03, 6.41, 33.89], [2.32, 8.27, 31.65], [0.61, 6.41, 31.38], [4.02, 8.18, 28.58], [2.3, 6.42, 28.39], [0.0, 8.3, 25.97], [1.65, 6.44, 25.38]], "largest_force_eV_per_A": 0.065}, "notes_on_the_results": {"warnings": ["The calculated cell of GeSe differs in shape from its measured one by over 5%, so the fit and the strains may not be the real crystal's."]}, "run_times": ["structure search with the learned potential PET-MAD and D3 (120 atoms): 156 s on 16 vCPUs (Intel Xeon).", "r²SCAN+rVV10 potentials and edges of a bulk crystal in our DFT code, 2 runs (8 to 20 atoms): 7 to 14 s each on 16 vCPUs (AMD EPYC).", "HSE06 band edges of a bulk crystal in our DFT code, 2 runs (8 to 20 atoms): 10 to 12 s each on 16 vCPUs (AMD EPYC).", "r²SCAN+rVV10 relaxation of a slab in our DFT code, 3 runs (60 to 120 atoms): 61 to 905 s each on 16 vCPUs (Intel Xeon).", "r²SCAN+rVV10 single point of a slab in our DFT code, 3 runs (60 to 120 atoms): 49 to 313 s each on 16 vCPUs (Intel Xeon)."]}